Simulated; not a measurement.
{"formula": "MgTi5Co4", "space_group": "P4/mmm", "property": "magnetocrystalline anisotropy and orbital moments", "method": {"name": "r²SCAN with spin–orbit coupling, in the projected form, by second variation, summed by tetrahedra", "program": "dft", "known_error": "On 20 ferromagnetic metals in our tests, given their measured structures and orders, it had the measured easy direction for 16 and the anisotropy constant within a factor of two for 10, but another order can reverse its sign. r²SCAN has no unique form for spins that can tilt. On 60 random magnets with small cells, in the DFT code but with smearing, older PAW data and coarser k-meshes, the spin–orbit part in its multicollinear form, which we trust less, differed from the projected form's by a median of 21%, and had the other sign for 6. In the projected form, second variation came within 10% of self-consistent runs for 56 of the 58 of those that had both."}, "notes": ["The anisotropy is for 0 K, and includes the dipolar energy. We haven't tested the orbital moments against measurements.", "The remaining notes are on the crystal's structure and ground state.", "r²SCAN puts the magnetic metals Cr, Fe and Co too low in energy beside many of their compounds, so one that has been made can seem unstable, most of all where that element is among its competing phases.", "r²SCAN can give a metal moments that are too large, or that the real one lacks, and can choose the wrong order."], "caution": "The crystal's structure or ground state is in some doubt; see the notes after the results.", "structure": {"cell": {"a": 2.98, "c": 16.439}, "sites": [["Mg", "1a", 0, 0, 0], ["Ti", "1d", 0.5, 0.5, 0.5], ["Ti", "2h", 0.5, 0.5, 0.1358], ["Ti", "2h", 0.5, 0.5, 0.318], ["Co", "2g", 0, 0, 0.2291], ["Co", "2g", 0, 0, 0.4092]], "relaxed_in": "r²SCAN", "starting_structure": "a calculated one from the Alexandria database"}, "values": {"anisotropy_constant_MJ_per_m3": -0.074, "anisotropy_energy_meV_per_magnetic_atom": -0.017, "easy_plane_at_right_angles_to": "c", "direction_is_clear_of_the_k_point_error": true, "orbital_moments_μB": {"spins along c": {"Ti1": -0.012, "Ti2": -0.007, "Ti3": -0.012, "Co1": 0.041, "Co2": 0.042}, "spins along a": {"Ti1": -0.011, "Ti2": -0.003, "Ti3": -0.012, "Co1": 0.042, "Co2": 0.042}}}, "ground_state": {"method": "r²SCAN", "program": "dft", "energy_above_hull_meV_per_atom": 56, "magnetic_order": "antiferromagnetic", "kind_of_order_is_decided_in_this_method": false}, "notes_on_the_results": {"notes": ["In the calculated order, spins are parallel out to 7.30 Å, and opposed in all of the Co1–Co1 pairs at 7.53 Å and in all at 8.10 Å. An element's sites are numbered as they come in the structure. The real crystal's pattern can be another.", "Spin–orbit coupling is added to the collinear state by second variation. In r²SCAN the spin moments within atomic spheres are Ti1 ±0.29, Ti2 ±0.47, Ti3 ±0.29, Co1 ±1.42, Co2 ±1.39 μB. The magnetic atoms are taken to be those of Co1 and Co2.", "The spins lie in the plane at right angles to c. Along c they cost 0.0168 meV per magnetic atom more, so K = −0.074 MJ/m³, to within about 0.004 from the k-points and how they are summed.", "In meV per magnetic atom, the energy along a less that along c is made of +0.0032 from spin–orbit coupling in second variation with smearing, −0.0007 from removing the smearing and −0.0194 from the dipolar fields between the atoms (without a sample's shape). Half the change in each element's spin–orbit energy is Mg −0.0004, Ti +0.0026, Co +0.0010. That splits what two elements cause together equally between them, and would add up to the first part if second order were exact.", "Orbital moments are means over a site's atoms, projected on orthogonalised (Löwdin) atomic orbitals, in second variation, and positive where parallel to the atom's spin.", "The dipolar part is summed over the spin density of the run without spin–orbit coupling. It leaves out each atom's field on itself, taking an atom to be all the points that lie nearest to it. With touching spheres as the atoms, it would be −0.0196 meV per magnetic atom, in place of −0.0194.", "In its projected form, r²SCAN sees the spin density only along the direction that is being tested, so a tilt of the spins away from that direction has no exchange field.", "The finest k-mesh has 1,296 points. The directions' energies are summed on it by tetrahedra, which have no smearing but converge more slowly with the k-mesh. The density, the spin and orbital moments and the elements' shares have a Gaussian smearing of 0.1 eV. The PAW data and the cutoff, of 561 eV, are the defaults of the DFT code.", "The remaining notes are on the crystal's structure and ground state.", "The magnetic order is undecided, since the lowest states are too close to rank with confidence."]}, "run_times": {"this_property": ["r²SCAN single point (20 atoms, 162 k-points, spin-polarised): 40 s on 8 vCPUs (Intel Xeon).", "NumPy and SciPy, dipolar sum over the spin density: 7 s on 8 vCPUs (Intel Xeon).", "r²SCAN single point with force-theorem magnetic anisotropy, continued from the converged state, 2 runs (20 atoms, 162 k-points, spin-polarised): 3.0 min and 8.4 min (1,296-point k-mesh for the non-self-consistent bands) on 8 vCPUs (Intel Xeon).", "Together these used 97 vCPU-minutes."]}}